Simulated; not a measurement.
{"formula": "Na2MnZr2Se6", "space_group": "C2/m", "property": "band gap", "method": {"name": "HSE06, without phonons or spin–orbit coupling", "program": "dft", "known_error": "In our tests on eight chalcogenides of divalent manganese, HSE06 missed the measured gap by 0.3 eV on average, and was about 1 eV too narrow in the one oxide."}, "notes": ["Whether the gap is direct is judged in the zone of the magnetic cell, which is twice as large as the crystal's primitive cell and folds its bands.", "The remaining notes are on the crystal's structure and ground state.", "r²SCAN+rVV10 can choose the wrong magnetic order, or give one to a crystal that really has none."], "structure": {"cell": {"a": 6.665, "b": 11.604, "c": 7.262, "beta": 107.76}, "sites": [["Na", "4g", 0, 0.1651, 0], ["Mn", "2c", 0, 0, 0.5], ["Zr", "4h", 0, 0.3331, 0.5], ["Se", "4i", 0.2636, 0, 0.2791], ["Se", "8j", 0.2424, 0.168, 0.7218]], "relaxed_in": "r²SCAN+rVV10", "starting_structure": "a calculated one from the Alexandria database"}, "values": {"band_gap_eV": 1.64, "gap_type": "direct", "least_direct_gap_eV": 1.64}, "ground_state": {"method": "r²SCAN+rVV10", "program": "dft", "energy_above_hull_meV_per_atom": 10, "band_gap_eV": 1.0, "magnetic_order": "antiferromagnetic"}, "run_times": {"this_property": ["HSE06 single point with band energies (22 atoms, 18 k-points, bands at 9 k-points, spin-polarised): 94 s on 32 vCPUs (Intel Xeon)."]}}